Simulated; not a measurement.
{"film": "CuAl", "face": "η₂-CuAl(001)", "precursor": "Cu(acac)2", "co_reactants": ["Al(C2H5)3"], "abbreviations": {"Hacac": "acetylacetone (enol), C5H8O2", "acac": "acetylacetonate, C5H7O2"}, "about": "A calculated cycle of thermal atomic layer deposition (ALD), in growth on one face of the film itself, so it says nothing of nucleation on another material. Its values are calculated, and use a measurement only where they say so. The precursor and the process may never have been tried, and volatility wasn't calculated. * marks an adsorbed species, (g) a gas and (s) a solid. Formulas show which atoms are joined, and no multiple bonds.", "caveat": "In rev-vdW-DF2's tests of this slab with Cl, CO and an adatom, a finer k-mesh than the energies' moved an energy of adsorption by up to 0.02 eV (1.6%), a wider cell (where the site was the same) by 0.01 eV (1.1%), and more held layers by 0.05 eV (3.6%), where the percentages are of those energies' mean size. The film is taken to be this form of the crystal, though it may grow in another, or be amorphous.", "series": ["Thermal ALD on η₂-CuAl(001) with Al(C2H5)3, in which the metal's precursor changes", "Thermal ALD on η₂-CuAl(001) from Cu(acac)2, in which the co-reactant changes", "Thermal ALD from Cu(acac)2 and Al(C2H5)3, in which the film or its face changes"], "conditions": "Cu(acac)2 at 10 Pa for 2 s, then Al(C2H5)3 at 100 Pa for 10 s, each followed by 5 s in vacuum. Single Al(C2H5)3 units are in equilibrium with larger molecules, which are taken to land as such units with no barrier.", "method": {"slab": "The slab was cut from the crystal at rev-vdW-DF2's lattice (a = 12.064, b = 4.085, c = 6.914 Å), and is 11.3 Å thick, with its lowest 70% of atoms held and Al and Cu outermost. That cell is monoclinic, with β = 124.9°. In rev-vdW-DF2 it had the lowest surface energy of 43 endings of 6 low-index faces that aren't polar, each in its smallest cell, at chemical potentials midway between those of the film's equilibria with its two neighbouring solids.", "dft": "Plane-wave PAW DFT in our DFT code. Each adsorbed fragment and each step was calculated alone on a slab about 11 to 14 Å wide. Learned potentials proposed poses and paths, and rev-vdW-DF2 gave the structures and the adsorbates' harmonic vibrations. r²SCAN+rVV10, optB88-vdW and RPBE are single points on those. optB88-vdW is close kin to rev-vdW-DF2, so their agreement shows little. RPBE has no dispersion, and can leave a molecule unbound on those structures, which acts as a false barrier to its landing, so its kinetics means little for bulky precursors.", "network": "The steps were listed by rule: the loss of each ligand, the scissions of small fragments, chosen transfers of H and of ligands, and the ways to volatile products. A step outside that list may be faster. A metal complex or silane that any of our cycles doses is taken only in the pose in which it lands, even where a step makes it on the face. Some have a form that is lower by 0.2 to about 2 eV, so such a step can be far too slow. A larger ligand breaks down only by the one or two routes that a rough search with the learned potential PET-MAD found easiest, and takes H in one order. That choice matters: for one Ru precursor, adding other cycles' carbon fragments cut the growth 7 to 600 times, and the precursor's own deposition thousands of times. The co-reactant by itself runs on all this cycle's steps, which depend on the precursor's ligands, so its own deposit, and whether growth counts as self-limited, can differ greatly between cycles on one face.", "rates": "Harmonic transition-state theory, on the adsorbates' own modes less a saddle's lowest, with those under 50 cm⁻¹ raised to that, and ideal gases with their full entropy. There's no tunnelling, and equivalent paths count once. Diffusion and a molecule's landing in its adsorbed state are assumed to have no barrier. An atom joins or leaves a solid, with no barrier, as a bare adatom. On a flat face a lone one usually lies well above the solid, so the last ligand may leave more easily at a real step or island. A metal atom can also do so with one of the face's O, as at a kink, and in a further run with one halogen. Either can give etching, which may or may not be real. Where DFT's layers of a compound film's own elements, or of Al or Zn, gather into islands, atoms also pass straight between those and the solids, which can speed etching as well as growth, though a step's values are a lone adatom's. Other atoms first have to leave theirs.", "simulation": "Our own mean-field rate equations, with 15 sites a nm² and nothing fitted to measurements, ran from the clean face for up to 100 cycles. Residues can go on building up for thousands, so even a growth that isn't marked as still changing may later fall, or stop. By-products never return, one with a metal, Si or B but no C or H leaves no faster than its vapour pressure in that functional allows (where it isn't also a reactant, and the calculated solids and 100 Pa of O2 can make it up; RPBE's is often many powers of ten above the others', and can give false etching), and the face keeps its structure. In a cycle, residues stay on top and block the face, and a solid that their chemical potentials favour is only noted. The precursor was also run by itself, on the steps that all its cycles on this face share, and once more with its metal's carbides, nitrides, oxides and phosphides free to grow and one atomic layer of the film within reach. Any carbon of its own can also become graphite, with no barrier, in a third such run, and in no other. In those three its own O, and its N except on a nitride, are crowded as its other fragments are. No other solid has a surface of its own, so the model can miss the growth of an oxide that ends a real window. The cycles ended sooner only where they repeated exactly, or were very slow to integrate. Any others are marked as still changing if their deposit varied by over 5% plus 0.005 atoms a nm² in the last 30, unless they swing. A swing's mean can depend on the time steps. The metal and each calculated compound of the film's two elements can grow, with no barrier to nucleation or to mixing, though a bare metal atom reaches a compound only through its pure solid, and one atomic layer of the earlier film can react in each cycle, or in the whole of a reactant's run by itself. Many windows rest on that depth. Bare foreign adatoms that are under 1e-20 a site name no solid, unless the face also holds islands of them, or bare carbon chains.", "crowding": "A fragment's binding weakens as in DFT's layers of it, or of one with the same two or more atoms other than H, and steeply beyond the densest, which a small cell can make too sharp for a large ligand. Any other, and NH3, is raised by the layer's spreading pressure times its van der Waals footprint, and if it's volatile by at most its binding. Any attraction in DFT's layers is left out, unless single atoms gather into islands. A gas with a calculated vapour pressure counts as volatile above 1e-4 Pa, a sharp switch that can itself start or stop the growth. Only this cycle's own layers lend their curves, so another cycle on this face may crowd the same fragment differently. A molecule that may lie on top of the layer takes almost no room, so one that evaporates slowly can pile up past a layer. A metal complex's saddle is raised as its reactants are, and any other by the mean of its two sides. There are no hydrogen bonds between unlike species, so NH3 and H2O are hindered too much. In 5678 of our rev-vdW-DF2 calculations of a fragment or a saddle in a layer of another, made after this rule was chosen, the mean rise was 0.52 eV, and 0.80 eV by this rule, whose mean error was 0.50 eV (77% of the rises' mean size). 40% of those layers were of O, CO, Cl or F, and 75% on pure metals. A full layer can jam, since a step's products need their whole size in it, which can give a false lack of growth. Growth can be very sensitive to those sizes: making one residue 7% smaller cut one cycle's a hundredfold, and giving fragments that differ only in H their own sizes, in place of one, moved some onsets by over 200 K, in several functionals alike. The model also assumes that H crowds only H, that bare metal atoms crowd only each other, that a co-reactant's own O, N, halogen, Si, B, Al or Zn species crowd only each other (but for O beside a halide or oxide precursor), and that all the rest crowd each other. In DFT's layers those groups do crowd each other. The assumption stands in for a real layer's defects and for reactions on top of it, so the groups' amounts can add up to more than a real face holds. One further run has a single group. Where a layer was calculated in two cells, and its lone fragment binds more strongly in the wider one than in the narrower, that gain is left out, as is any smaller repulsion."}, "checks_against_measurements": ["This model missed our pass mark against published processes (70% of each outcome right, and temperatures within 50 K, better than guessing their median and 75% in order). So did an earlier version, whose cases guided its changes. It ran at its own doses, on flat faces, and is fitted to no case, but wasn't built blind to any. Growth counted, self-limited or not, at any temperature that the paper tried, unless one foreign solid stayed favoured. The figures are rev-vdW-DF2's. Its new cases are too few for a pass. Of 6 processes that grew the metal, it grew it in 3, but all of those are just old cases with one more dose. In 6 that grew an oxide or a nitride, it grew no metal, but nothing else either. For 7 precursors, its temperatures of decomposition were a mean 219 K from the published ones (42% of the absolute temperature; +162 K with its sign), or 120 K (23%; +40 K) if their carbon can become graphite, against 85 K for guessing their median. Many of the published ones are only upper bounds, and one is disputed. On the old cases, which are no test of the changes, it grew the metal in 19 of the 24 that did (RPBE in 4, and rev-vdW-DF2 in 2 if every adsorbate crowds every other), and wrongly in 3 of the 11 that didn't. It was off by 78 K (16%; +58 K) in 18 lowest reported temperatures of growth, against 47 K for guessing, and by 267 K (50%; +255 K) in 8 of decomposition, or 126 K (24%; +37 K) with graphite, against 86 K. Temperatures outside 50 to 650 °C count as those ends, and without graphite 9 of the 15 precursors didn't decompose below 650 °C. Most of the processes that grew the metal burn the ligands of Ru, Rh or Ir, and none confirms the model's growth from a chloride, or of a silicide or an aluminide.", "The model also missed our pass mark on published processes for Co, Cu, Ni, Pt, W and four nitrides, with no silicide or aluminide among them. They were listed beforehand, but the model was then changed after runs on closely related cycles, and a few weren't calculated. In rev-vdW-DF2 it grew the metal in 13 of 15 that did (7 if every adsorbate crowds every other, and 4 in RPBE), though two of those were only a Cu precursor's own decomposition. The count stayed at 13 until more of nitrogen's steps were added, which made it 14, but that came after these results had been seen, so the gain is no test. It grew the metal in just 2 of 12 more that had been set aside as poorer tests. It grew a conducting nitride in 2 of 10 that did, and only from 450 °C. Of 28 that gave an oxide, another nitride or nothing, it wrongly grew the conductor in 11 (4 with that crowding), and nothing in 14. With O₂ or O₃ as the only co-reactant, all 12 processes of Co, Cu, Ni and W really gave oxides, but it gave the metal in 7. It was off by a mean 122 K (23% of the absolute temperature; +89 K with its sign) in 11 lowest reported temperatures of growth, most of all on the nitrides, against 79 K for guessing their median. In 11 temperatures of decomposition, many only bounds and none on Cu or Ni, it was off by 264 K (51%; +264 K), or 135 K (26%; +84 K) with graphite, against 66 K. Those figures count as 650 °C the 2 that didn't grow below that, and the 7 that didn't decompose (1 with graphite).", "Against the tabulated enthalpies of 26 whole reactions of 12 precursors (halides, carbonyls and RuO₄), for each molecule of precursor, the mean absolute error was 1.57 eV (47% of the mean size) in rev-vdW-DF2, 1.59 (47%) in r²SCAN+rVV10, 1.94 (57%) in optB88-vdW and 1.76 (52%) in RPBE. Every one was too far uphill in every method, so the methods' spread doesn't show this error. VASP repeated three of them in all but RPBE, and was a further 0.05 to 0.36 eV uphill (2% to 13% of the error). In rev-vdW-DF2, 93 differences between them of over 0.3 eV (5.1 on average) were 15% off, and 95% had the right sign. So rev-vdW-DF2 missed our pass mark (0.5 eV and 15%). For 3 that burn two precursors' ligands, the mean absolute error was 5.53 eV (8.9% of the mean size) in rev-vdW-DF2, 4.46 (7.1%) in r²SCAN+rVV10, 5.67 (9.1%) in optB88-vdW and 4.88 (7.8%) in RPBE. So rev-vdW-DF2 missed our pass mark (the same).", "Against 15 barriers of small molecules on Ru, Rh, Ir and NiAl, derived from measurements (three are those of functionals that match molecular beams, one of them RPBE), the mean absolute error was 0.41 eV (46% of the mean size) in rev-vdW-DF2, 0.50 (55%) in r²SCAN+rVV10, 0.35 (39%) in optB88-vdW and 0.16 (18%) in RPBE. On average rev-vdW-DF2 put the 7 from the gas 0.56 eV (77%) too low, the 5 splittings on the surface 0.29 eV (31%) too low and the 3 recombinations 0.28 eV (22%) too high. In rev-vdW-DF2, 29 differences between them of over 0.2 eV (0.87 on average) were 58% off, and 86% had the right sign. So rev-vdW-DF2 missed our pass mark (0.2 eV and 25%, with differences under 50% off and 85% right in sign). RPBE met it. Trends between faces are barely tested. No measured case had a halogen, a precursor or a large ligand, or was on Mo or a silicide.", "Against 9 binding energies of H, O and small molecules on Ru, Rh and Ir, derived from measurements, the mean absolute error was 0.33 eV (29% of the mean size) in rev-vdW-DF2, 0.49 (43%) in r²SCAN+rVV10, 0.33 (29%) in optB88-vdW and 0.29 (25%) in RPBE. In rev-vdW-DF2, all of them were too strong. RPBE's error is mostly that of NH₃ and two alkanes, which it binds too weakly or not at all. In rev-vdW-DF2, 7 differences between them of over 0.2 eV (0.61 on average) were 25% off, and 100% had the right sign. So rev-vdW-DF2 missed our pass mark (0.2 eV and 25%, with differences under 50% off and 85% right in sign). Trends between faces are barely tested. No measured case had a halogen, a precursor or a large ligand, or was on Mo or a compound."], "this_network": {"fragments": 72, "steps": {"with a saddle": 99, "with no saddle on their lowest proposed path": 1, "with an estimated top": 1}, "layers": 14}, "how_steps_are_given": "Each functional's list is the reaction energy and the barrier (electronic, in eV), and log10 of the rate constant per second at 200, 300 and 400 °C. All are for the bare face, and count from reactants that lie apart, so crowding changes them. A rate is the constant times each reactant's coverage, and a landing's is for one site at its dose's pressure. The bonds and the prefactor are rev-vdW-DF2's, and the prefactor goes with the electronic barrier at 300 °C. The lists of fastest steps rank only scissions, chosen transfers and desorption, and not additions or most other reverse steps, which may be faster.", "cycle": {"simulation": "rev-vdW-DF2's at 400 °C", "outcome": "no growth of CuAl, with solid C favoured; the co-reactant by itself, from the clean face, goes on depositing its own metal", "route": "A closed route for one unit of film, which doesn't run at any useful rate. It's pieced together from the commonest steps in any of that simulation's cycles, with a preference for taking up a co-reactant and for ordinary by-products.", "net": {"reaction": "Cu(acac)2(g) + 3 Al(C2H5)3(g) → CuAl(s) + 2 Al(C2H5)2(acac)(g) + 5 C2H4(g) + 5/2 H2(g)", "electronic energy, and free energy at 200, 300 and 400 °C with each gas at 1 bar, in eV": {"rev-vdW-DF2": [-1.28, -5.05, -5.7, -6.35], "r²SCAN+rVV10": [-0.83, -4.61, -5.26, -5.9], "optB88-vdW": [-1.3, -5.07, -5.72, -6.37], "RPBE": [-1.15, -4.92, -5.57, -6.21]}, "agreement": "The functionals agree on the sign at 300 °C, where they differ by up to 0.46 eV, or 8% of its mean size.", "by_other_methods": {"about": "Enthalpy at 298 K, partly from measurement. The gases and the solid's free atoms are in each method, in Gaussians, with rev-vdW-DF2's vibrations. The atoms condense by their elements' measured enthalpies of sublimation (CRC Handbook, 2000), and a compound forms from its elements in rev-vdW-DF2. It has no spin–orbit coupling, whose lowering of a heavy atom would put deposition further downhill. No rate or simulation uses it. Against the tabulated enthalpies of 12 reductions of gaseous halides and oxides by H₂, the mean absolute error was 0.46 eV (20% of the mean size) in ωB97M-V, 0.55 (23%) in ωB97M(2) and 0.35 (15%) in CCSD(T). So ωB97M-V missed our pass mark (0.5 eV and 15%). On the 26 reactions by which the slabs' methods were checked, the mean absolute error was 0.72 eV (21% of the mean size) in ωB97M-V, 0.85 (25%) in ωB97M(2) and 0.32 (9.4%) in CCSD(T). On the 3 that burn ligands, the mean absolute error was 1.68 eV (2.7% of the mean size) in ωB97M-V, 1.68 (2.7%) in ωB97M(2) and 0.32 (2.1%) in CCSD(T) (on the 1 that gave a value). No scored case had Rh or Ir.", "enthalpy_at_25_°C_eV": {"ωB97M-V": -1.49, "ωB97M(2)": -1.56}}}, "doses": [{"dose": "Cu(acac)2", "sum": "22/5 CuAl(s) + Cu(acac)2(g) → 3/5 Cu9Al4(s) + 2 Al(acac)*", "steps": [{"step": "Cu(acac)2(g) → Cu(acac)2*", "rev-vdW-DF2": [-4.41, 0.0, 3.7, 3.7, 3.6], "r²SCAN+rVV10": [-4.57, 0.0, 3.7, 3.7, 3.6], "optB88-vdW": [-4.7, 0.0, 3.7, 3.7, 3.6], "RPBE": [-2.29, 0.0, 3.7, 3.7, 3.6]}, {"step": "Cu(acac)2* → Cu(acac)* + acac*, with no saddle by assumption", "note": "Many starts of Cu(acac)2* fell apart as they relaxed on the learned potential PET-MAD, so the simulation lets it split and rejoin with no saddle, beside any path that has one. DFT didn't test that.", "reaction_energy_eV": {"rev-vdW-DF2": -1.12, "r²SCAN+rVV10": -0.99, "optB88-vdW": -1.19, "RPBE": -0.93}}, {"step": "Cu(acac)* → Cu* + acac*", "rev-vdW-DF2": [0.08, 0.61, 7.9, 9.1, 9.9], "r²SCAN+rVV10": [0.22, 0.72, 6.7, 8.1, 9.1], "optB88-vdW": [0.07, 0.62, 7.8, 9.1, 9.9], "RPBE": [-0.35, 0.17, 12.6, 13.0, 13.1], "bonds_at_the_saddle": "Cu–O 3.33 Å", "log10_prefactor": 14.5}, {"step": "Cu* → Cu(s)", "reaction_energy_eV": {"rev-vdW-DF2": -0.56, "r²SCAN+rVV10": -0.84, "optB88-vdW": -0.5, "RPBE": -0.47}}, {"step": "9/5 CuAl(s) → 1/5 Cu9Al4(s) + Al*", "times": "22/9", "reaction_energy_eV": {"rev-vdW-DF2": 0.4, "r²SCAN+rVV10": 0.63, "optB88-vdW": 0.31, "RPBE": 0.45}}, {"step": "Al* + acac* → Al(acac)*", "times": "2", "note": "Its top is the highest of several saddles.", "rev-vdW-DF2": [-0.51, 0.72, 4.9, 6.2, 7.2], "r²SCAN+rVV10": [-0.54, 0.8, 4.0, 5.5, 6.5], "optB88-vdW": [-0.51, 0.75, 4.5, 5.9, 6.9], "RPBE": [0.03, 0.57, 6.5, 7.5, 8.3], "bonds_at_the_saddle": "Al–O 1.79 Å", "log10_prefactor": 12.5}, {"step": "4 Cu(s) + Al* → Cu4Al(s)", "times": "1/4", "reaction_energy_eV": {"rev-vdW-DF2": -0.73, "r²SCAN+rVV10": -0.99, "optB88-vdW": -0.61, "RPBE": -0.83}}, {"step": "9/7 Cu4Al(s) + Al* → 4/7 Cu9Al4(s)", "times": "0.1944", "reaction_energy_eV": {"rev-vdW-DF2": -0.99, "r²SCAN+rVV10": -1.3, "optB88-vdW": -0.81, "RPBE": -1.01}}]}, {"dose": "Al(C2H5)3", "sum": "3/5 Cu9Al4(s) + 3 Al(C2H5)3(g) + 2 Al(acac)* → 27/5 CuAl(s) + 2 Al(C2H5)2(acac)(g) + 5 C2H4(g) + 5/2 H2(g)", "steps": [{"step": "Al(C2H5)3(g) → Al(C2H5)3*", "times": "3", "rev-vdW-DF2": [-1.5, 0.0, 4.9, 4.8, 4.8], "r²SCAN+rVV10": [-1.74, 0.0, 4.9, 4.8, 4.8], "optB88-vdW": [-1.55, 0.0, 4.9, 4.8, 4.8], "RPBE": [-0.22, 0.0, 1.0, 0.8, 0.6]}, {"step": "Al(C2H5)3* → Al(C2H5)2* + C2H5*", "times": "3", "rev-vdW-DF2": [-0.4, 0.02, 11.9, 11.9, 12.0], "r²SCAN+rVV10": [-0.27, 0.05, 11.6, 11.7, 11.8], "optB88-vdW": [-0.42, 0.02, 11.9, 12.0, 12.0], "RPBE": [-0.47, 0.0, 12.3, 12.3, 12.3], "bonds_at_the_saddle": "Al–C 2.71 Å", "log10_prefactor": 12.2}, {"step": "Al(C2H5)2* → Al(C2H5)* + C2H5*", "times": "3", "rev-vdW-DF2": [-0.25, 0.32, 9.6, 10.2, 10.6], "r²SCAN+rVV10": [-0.01, 0.45, 8.2, 9.1, 9.6], "optB88-vdW": [-0.35, 0.26, 10.2, 10.7, 11.0], "RPBE": [-0.43, 0.31, 9.7, 10.3, 10.7], "bonds_at_the_saddle": "Al–C 3.46 Å", "log10_prefactor": 13.0}, {"step": "Al(C2H5)* → Al* + C2H5*", "times": "3", "rev-vdW-DF2": [-0.22, 0.32, 8.7, 9.3, 9.7], "r²SCAN+rVV10": [-0.18, 0.36, 8.3, 8.9, 9.4], "optB88-vdW": [-0.24, 0.32, 8.8, 9.3, 9.7], "RPBE": [0.0, 0.64, 5.4, 6.5, 7.3], "bonds_at_the_saddle": "Al–C 3.22 Å", "log10_prefactor": 12.1}, {"step": "Al(acac)* + C2H5* → Al(C2H5)(acac)*", "times": "2", "rev-vdW-DF2": [-0.47, 1.22, 0.9, 3.3, 4.9], "r²SCAN+rVV10": [-0.7, 1.08, 2.4, 4.5, 5.9], "optB88-vdW": [-0.47, 1.29, 0.2, 2.6, 4.4], "RPBE": [-0.63, 0.67, 6.8, 8.1, 9.0], "bonds_at_the_saddle": "Al–C 3.35 Å", "log10_prefactor": 14.0}, {"step": "Al(C2H5)(acac)* + C2H5* → Al(C2H5)2(acac)*", "times": "2", "rev-vdW-DF2": [0.6, 1.12, -0.8, 1.3, 2.8], "r²SCAN+rVV10": [0.58, 1.0, 0.5, 2.4, 3.7], "optB88-vdW": [0.6, 1.2, -1.6, 0.6, 2.2], "RPBE": [0.7, 1.46, -4.4, -1.7, 0.2], "bonds_at_the_saddle": "Al–C 2.14 Å", "log10_prefactor": 11.1}, {"step": "Al(C2H5)2(acac)* → Al(C2H5)2(acac)(g)", "times": "2", "rev-vdW-DF2": [2.28, 2.28, -3.3, 0.9, 3.8], "r²SCAN+rVV10": [2.44, 2.44, -5.0, -0.5, 2.6], "optB88-vdW": [2.52, 2.52, -5.8, -1.2, 2.0], "RPBE": [0.29, 0.29, 13.0, 13.1, 13.1], "log10_prefactor": 21.0}, {"step": "C2H5* → C2H4* + H*", "times": "5", "rev-vdW-DF2": [0.14, 1.32, -0.4, 1.8, 3.3], "r²SCAN+rVV10": [0.28, 1.39, -1.2, 1.1, 2.7], "optB88-vdW": [0.04, 1.36, -0.9, 1.4, 3.0], "RPBE": [0.29, 1.49, -2.2, 0.2, 2.0], "bonds_at_the_saddle": "C–H 1.64 Å", "log10_prefactor": 13.3}, {"step": "C2H4* → C2H4(g)", "times": "5", "rev-vdW-DF2": [1.38, 1.38, 2.6, 5.0, 6.7], "r²SCAN+rVV10": [1.38, 1.38, 2.6, 5.1, 6.8], "optB88-vdW": [1.48, 1.48, 1.5, 4.2, 6.0], "RPBE": [0.81, 0.81, 8.6, 10.0, 11.0], "log10_prefactor": 17.2}, {"step": "1/5 Cu9Al4(s) + Al* → 9/5 CuAl(s)", "times": "3", "reaction_energy_eV": {"rev-vdW-DF2": -0.4, "r²SCAN+rVV10": -0.63, "optB88-vdW": -0.31, "RPBE": -0.45}}, {"step": "2 H* → H2*", "times": "5/2", "rev-vdW-DF2": [0.36, 0.85, 4.6, 6.1, 7.2], "r²SCAN+rVV10": [0.34, 0.98, 3.3, 5.0, 6.2], "optB88-vdW": [0.46, 0.93, 3.8, 5.4, 6.6], "RPBE": [0.26, 0.89, 4.3, 5.8, 6.9], "bonds_at_the_saddle": "H–H 0.97 Å", "log10_prefactor": 13.6}, {"step": "H2* → H2(g)", "times": "5/2", "rev-vdW-DF2": [0.05, 0.05, 12.0, 12.0, 11.9], "r²SCAN+rVV10": [0.05, 0.05, 12.1, 12.0, 11.9], "optB88-vdW": [0.06, 0.06, 11.9, 11.9, 11.8], "RPBE": [-0.01, 0.0, 12.7, 12.5, 12.4], "log10_prefactor": 12.4}]}]}, "competing_reactions": {"fastest_steps_of_each_reactant_and_ligand": {"Cu(acac)2*": [{"step": "Cu(acac)2* → Cu(acac)* + acac*, with no saddle by assumption", "values": "as above"}, {"step": "Cu(acac)2* → Cu(acac)* + acac*", "rev-vdW-DF2": [-1.12, 0.3, 9.5, 10.1, 10.6], "r²SCAN+rVV10": [-0.99, 0.41, 8.4, 9.2, 9.7], "optB88-vdW": [-1.19, 0.28, 9.8, 10.3, 10.7], "RPBE": [-0.93, 0.0, 13.0, 13.1, 13.1], "bonds_at_the_saddle": "Cu–O 2.88 Å", "log10_prefactor": 12.8}, {"step": "Cu(acac)2* → Cu(CH3C(O)CHC(CH2)O)(acac)* + H*", "rev-vdW-DF2": [-0.75, 0.7, 5.2, 6.2, 7.0], "r²SCAN+rVV10": [-0.74, 0.86, 3.5, 4.8, 5.8], "optB88-vdW": [-0.86, 0.64, 5.9, 6.8, 7.5], "RPBE": [-0.37, 0.86, 3.5, 4.8, 5.8], "bonds_at_the_saddle": "C–H 1.64 Å", "log10_prefactor": 12.4}, {"step": "Cu(acac)2* → Cu(acac)2(g)", "rev-vdW-DF2": [4.41, 4.41, -28.3, -20.1, -14.5], "r²SCAN+rVV10": [4.57, 4.57, -30.0, -21.6, -15.7], "optB88-vdW": [4.7, 4.7, -31.4, -22.7, -16.7], "RPBE": [2.29, 2.29, -5.7, -1.5, 1.4], "log10_prefactor": 18.6}], "Al(C2H5)3*": [{"step": "Al(C2H5)3* → Al(C2H5)2* + C2H5*", "values": "as above"}, {"step": "Al(C2H5)3* → Al(C2H5)3(g)", "rev-vdW-DF2": [1.5, 1.5, 3.3, 5.9, 7.7], "r²SCAN+rVV10": [1.74, 1.74, 0.7, 3.8, 5.9], "optB88-vdW": [1.55, 1.55, 2.7, 5.4, 7.3], "RPBE": [0.22, 0.22, 13.0, 13.1, 13.1], "log10_prefactor": 19.1}], "acac*": [{"step": "acac* → CH3CCHC(CH3)O* + O*", "rev-vdW-DF2": [-0.55, 0.29, 8.9, 9.3, 9.7], "r²SCAN+rVV10": [-0.32, 0.53, 6.4, 7.3, 7.9], "optB88-vdW": [-0.67, 0.15, 10.4, 10.6, 10.7], "RPBE": [-0.16, 0.64, 5.2, 6.2, 7.0], "bonds_at_the_saddle": "C–O 1.98 Å", "log10_prefactor": 11.9}, {"step": "acac* → CH3C(CH)O* + CH3CO*", "rev-vdW-DF2": [0.01, 0.48, 7.0, 7.8, 8.3], "r²SCAN+rVV10": [0.18, 0.67, 5.0, 6.1, 6.9], "optB88-vdW": [-0.09, 0.38, 8.1, 8.6, 9.1], "RPBE": [0.03, 0.72, 4.4, 5.7, 6.5], "bonds_at_the_saddle": "C–C 2.10 Å", "log10_prefactor": 12.0}, {"step": "acac* → CH3C(O)CHC(CH2)O* + H*", "rev-vdW-DF2": [-0.42, 0.75, 5.1, 6.1, 6.9], "r²SCAN+rVV10": [-0.36, 0.93, 3.2, 4.6, 5.6], "optB88-vdW": [-0.51, 0.71, 5.5, 6.5, 7.2], "RPBE": [-0.21, 1.14, 0.9, 2.7, 4.0], "bonds_at_the_saddle": "C–H 1.64 Å", "log10_prefactor": 12.8}], "C2H5*": [{"step": "C2H5* → C2H4* + H*", "values": "as above"}, {"step": "C2H5* → CH3CH* + H*", "rev-vdW-DF2": [0.54, 1.71, -4.1, -1.2, 0.8], "r²SCAN+rVV10": [0.73, 1.84, -5.5, -2.4, -0.1], "optB88-vdW": [0.44, 1.75, -4.5, -1.5, 0.6], "RPBE": [0.64, 1.8, -5.0, -1.9, 0.2], "bonds_at_the_saddle": "C–H 1.65 Å", "log10_prefactor": 13.8}, {"step": "C2H5* → CH2* + CH3*", "rev-vdW-DF2": [0.05, 2.33, -11.1, -6.8, -3.9], "r²SCAN+rVV10": [0.14, 2.35, -11.4, -7.1, -4.1], "optB88-vdW": [-0.07, 2.36, -11.5, -7.2, -4.1], "RPBE": [0.08, 2.41, -12.0, -7.6, -4.5], "bonds_at_the_saddle": "C–C 2.25 Å", "log10_prefactor": 13.6}]}, "the_precursor_alone": {"about": "One dose and purge of the precursor on the clean face at 400 °C, in rev-vdW-DF2's simulation.", "gases_given_off_less_taken_up_per_nm2": {"Cu(acac)2(g)": -3.9, "H2(g)": 2.8, "CH3CHO(g)": 2.1, "CH2CHCHCCH2(g)": 1.7, "CH3CCH(g)": 0.84, "CH3C(O)CHCCH2(g)": 0.73, "CH2CCHCCH(g)": 0.4}, "left_on_each_nm2": {"O*": 7.2, "Al(acac)*": 2.3, "CHCC*": 1.3, "Cu*": 0.58, "CH3C(O)CHC(CH2)O*": 0.29, "Al*": 0.24}, "one_of_its_routes": "22/5 CuAl(s) + Cu(acac)2(g) → 3/5 Cu9Al4(s) + 2 Al(acac)*", "steps": [{"step": "Cu(acac)2(g) → Cu(acac)2*", "values": "as above"}, {"step": "Cu(acac)2* → Cu(acac)* + acac*, with no saddle by assumption", "values": "as above"}, {"step": "Cu(acac)* → Cu* + acac*", "values": "as above"}, {"step": "Cu* → Cu(s)", "values": "as above"}, {"step": "9/5 CuAl(s) → 1/5 Cu9Al4(s) + Al*", "times": "22/9", "values": "as above"}, {"step": "Al* + acac* → Al(acac)*", "times": "2", "values": "as above"}, {"step": "9/4 Cu(s) + Al* → 1/4 Cu9Al4(s)", "times": "4/9", "reaction_energy_eV": {"rev-vdW-DF2": -0.84, "r²SCAN+rVV10": -1.13, "optB88-vdW": -0.69, "RPBE": -0.91}}]}, "by_thermodynamics": {"about": "Each reactant's most favourable overall reaction by itself or with the film, whatever its rate, among the calculated solids and this network's gases, by rev-vdW-DF2's free energy at 300 °C.", "Cu(acac)2": {"reaction": "106/5 CuAl(s) + Cu(acac)2(g) → 37/15 Cu9Al4(s) + 4/3 Al2O3(s) + 13/6 Al4C3(s) + 7/2 CH4(g)", "electronic energy, and free energy at 200, 300 and 400 °C with each gas at 1 bar, in eV": {"rev-vdW-DF2": [-17.23, -18.26, -18.37, -18.51], "r²SCAN+rVV10": [-18.86, -19.88, -20.0, -20.13], "optB88-vdW": [-18.73, -19.76, -19.87, -20.01], "RPBE": [-13.02, -14.05, -14.16, -14.3]}, "agreement": "The functionals agree on the sign at 300 °C, where they differ by up to 5.84 eV, or 32% of its mean size."}, "Al(C2H5)3": {"reaction": "18/5 CuAl(s) + Al(C2H5)3(g) → 2/5 Cu9Al4(s) + 3/4 Al4C3(s) + 15/4 CH4(g)", "electronic energy, and free energy at 200, 300 and 400 °C with each gas at 1 bar, in eV": {"rev-vdW-DF2": [-2.62, -4.14, -4.41, -4.67], "r²SCAN+rVV10": [-2.96, -4.48, -4.74, -5.01], "optB88-vdW": [-2.78, -4.3, -4.57, -4.83], "RPBE": [-2.06, -3.58, -3.85, -4.11]}, "agreement": "The functionals agree on the sign at 300 °C, where they differ by up to 0.89 eV, or 20% of its mean size."}}, "decomposition_in_the_gas": {"method": "Single points in Gaussian bases in our DFT code, on PBE0-D3(BJ) structures, for the single steps that a search with the learned potential OrbMol-v2 found likeliest. Saddles have transition-state theory's rates, and bonds that break without one a ceiling, from rejoining at every collision. The rates are for 10 Pa of the vapour in 100 Pa of N2, and are forward ones alone, so less is lost where the products rejoin. Surfaces, chains and routes of several steps aren't counted, and can be far faster. Against 5 measured rates of silanes' and aluminium alkyls' eliminations at high pressure, the rates were off by a mean factor of 18.1 in ωB97M-V, 19.8 in PBE0-D3(BJ) and 86.0 in r²SCAN-D4. As free-energy barriers, in ωB97M-V, 8 differences between them of over 0.2 eV (0.68 on average) were 29% off, and 100% had the right sign. So ωB97M-V missed our pass mark (tenfold, with differences under 50% off and 85% right in sign). No transition metal's rate was checked, nor the slowing at low pressure. These rates aren't in the simulation.", "Cu(acac)2": {"fastest_at_400_°C": "Cu(acac)2 → Cu(acac) + acac", "log10 of a ceiling on the calculated channels' forward rate per second at 200, 300 and 400 °C": {"ωB97M-V": [-11.2, -6.0, -2.1], "PBE0-D3(BJ)": [-11.6, -6.8, -3.0], "r²SCAN-D4": [-8.2, -4.2, -1.4], "ωB97M(2)": [-9.2, -4.1, -0.4]}}, "Al(C2H5)3": {"fastest_at_400_°C": "Al(C2H5)3 → AlH(C2H5)2 + C2H4", "log10 of the calculated channels' forward rate per second at 200, 300 and 400 °C": {"ωB97M-V": [-1.5, 1.0, 2.8], "PBE0-D3(BJ)": [-0.8, 1.6, 3.3], "r²SCAN-D4": [0.5, 2.6, 4.2], "ωB97M(2)": [-2.0, 0.6, 2.4], "CCSD(T)": [-1.8, 0.8, 2.6]}}}}, "simulated_growth": {"about": "Simulated every 25 °C. Growth is the metal's atoms a nm² in the last cycle, and counts from 0.15. It's unlimited, as in chemical vapour deposition, if it's over 30 or if a dose of the precursor by itself still deposits over a quarter as much after 200 to 1,900 s of it, on the shared steps, which lack any traps or routes that this cycle's add. That deposit may then still be changing, by tenfold or more. What one reactant deposits otherwise is named at about that share, and etching is a net loss of the metal. Such rates assume an endless supply of gas. Self-limited growth needn't be saturated, since the cycle may clear the residues that stop a reactant by itself. A window is where growth is self-limited, the metal's share of the deposit is within 9 at.% of the film's, the precursor doesn't go on depositing with its residues, and no foreign solid is named. One is named only if it's favoured at the end of every dose (in unlimited growth, of the precursor's), among the elements and the incomplete set of compounds, nearly all binary, that were calculated. The face also has to hold over one atom a nm² of each of its foreign elements, even if only in whole ligands, so a solid may be favoured within a window too. Of several, the one that gains most for each of its atoms is named, though another may be more stable. All four functionals put every checked deposition from a halide, a carbonyl or RuO4 too far uphill, by about half of its enthalpy's mean size, so a lack of growth, or etching, may be false even where they agree.", "doubt": "Any metal from the precursor by itself grows at this compound face's rates, though it would soon cover the face, so such growth may be false. As the precursor lands, a ligand already lets go of much of its hold on the metal, so its binding includes that, and its first barriers aren't those of the whole molecule. Whether a search finds such a form is partly chance, and can make similar precursors' binding differ by over 2 eV. The precursor's carbon has no sink in the model's main runs, so any that stays shuts the face, and limits the growth by assumption. A lack of deposition by the precursor alone, or a window's upper end, is therefore no sign that it's stable. In the other limit, if its carbon can also become graphite with no barrier, which may be too easy, the precursor alone still stops up to 650 °C in rev-vdW-DF2. Other residues, or fragments that don't reach bare C, can still shut the face, so that is no sign of stability either. Near or below the simulated amounts of O*, DFT's layers rebuild the face or react, so their saturation is unsure, and a real face may go on reacting.", "rev-vdW-DF2": {"outcomes": {"50 to 125 °C": "no growth of CuAl, with solid Al2O3 favoured", "150 to 225 °C": "no growth of CuAl, with solid Al2O3 favoured; the co-reactant by itself, from the clean face, goes on depositing its own metal", "250 to 400 °C": "no growth of CuAl, with solid C favoured; the co-reactant by itself, from the clean face, goes on depositing its own metal", "425 to 625 °C": "no growth of CuAl, with solid Al2O3 favoured; the co-reactant by itself, from the clean face, goes on depositing its own metal", "650 °C": "the cycles deposit an excess of the co-reactant's metal, with solid Al2O3 favoured; the co-reactant by itself, from the clean face, goes on depositing its own metal"}, "°C": [100, 150, 200, 250, 300, 350, 400], "Cu in a cycle": [0, 0, 0, 0, 0, 0.048, 0.032], "Al in a cycle": [0, 0, 0, 0, 0, -0.018, 0.014], "Cu from the precursor alone, with no sink for its carbon": [0, 0, 0, 0, 0, 0, 0], "Cu from the precursor alone, if its residues can form solids, and its carbon graphite, with no barrier": [0, 0, 0, 0, 0, 0, 0], "atoms from Al(C2H5)3 alone, in one dose after a long exposure of the clean face": [0, 0.3, 6.9, 86, 800, 5200, 26000], "still_changing_in_the_last_cycle": "275, 325 to 450, 500 and 575 to 625 °C", "earlier_cycles_that_did_grow_where_the_last_doesn't,_if_ten_or_more": {"400 °C": 34}, "C left in broken ligands by its first dose": [13, 12, 12, 11, 10, 6.0, 5.5], "at_400_°C_where_the_cycles_give_no_growth": {"left_on_each_nm2": {"O*": 9.6, "Cu*": 2.4, "CHCC*": 0.49}, "most_limiting_step": "None was confirmed. Making C2H5* → C2H4* + H* ten times faster both ways raises the growth a few cycles later from 0.029 to 0.54, the most of 24 tried that pile up no residue, but that gain fades. Over the last 20 of 200 more cycles the mean growth is 0.012 with that haste, and 0.014 without. No other step was followed so long."}}, "r²SCAN+rVV10": {"outcomes": {"50 to 150 °C": "no growth of CuAl, with solid Al2O3 favoured", "175 to 250 °C": "no growth of CuAl, with solid Al2O3 favoured; the co-reactant by itself, from the clean face, goes on depositing its own metal", "275 to 400 °C": "no growth of CuAl, with solid C favoured; the co-reactant by itself, from the clean face, goes on depositing its own metal", "425 to 625 °C": "no growth of CuAl, with solid Al2O3 favoured; the co-reactant by itself, from the clean face, goes on depositing its own metal", "650 °C": "the cycles deposit an excess of the co-reactant's metal, with solid Al2O3 favoured; the co-reactant by itself, from the clean face, goes on depositing its own metal"}, "°C": [100, 150, 200, 250, 300, 350, 400], "Cu in a cycle": [0, 0, 0, 0, 0, 0, 0.0079], "Al in a cycle": [0, 0, 0, 0, 0, 0, 0], "Cu from the precursor alone, with no sink for its carbon": [0, 0, 0, 0, 0, 0, 0], "Cu from the precursor alone, if its residues can form solids, and its carbon graphite, with no barrier": [0, 0, 0, 0, 0, 0, 0], "atoms from Al(C2H5)3 alone, in one dose after a long exposure of the clean face": [0, 0.042, 1.4, 19, 190, 1400, 7600], "still_changing_in_the_last_cycle": "200, 450, 500 and 575 to 650 °C", "C left in broken ligands by its first dose": [14, 13, 13, 12, 12, 7.7, 5.1], "at_400_°C_where_the_cycles_give_no_growth": {"left_on_each_nm2": {"O*": 9.5, "CHCC*": 0.55, "Cu*": 0.52}, "most_limiting_step": "None was confirmed. Making CHCC* → C2* + CH* ten times faster both ways raises the growth a few cycles later from 0.0077 to 0.1, the most of 5 tried that pile up no residue, but that gain fades. Over the last 20 of 200 more cycles the mean growth is 0.0036 with that haste, and 0.0054 without. No other step was followed so long."}}, "optB88-vdW": {"outcomes": {"50 to 150 °C": "no growth of CuAl, with solid Al2O3 favoured", "175 to 225 °C": "no growth of CuAl, with solid Al2O3 favoured; the co-reactant by itself, from the clean face, goes on depositing its own metal", "250 to 425 °C": "no growth of CuAl, with solid C favoured; the co-reactant by itself, from the clean face, goes on depositing its own metal", "450 to 650 °C": "no growth of CuAl, with solid Al2O3 favoured; the co-reactant by itself, from the clean face, goes on depositing its own metal"}, "°C": [100, 150, 200, 250, 300, 350, 400], "Cu in a cycle": [0, 0, 0, 0, 0, -0.019, 0.012], "Al in a cycle": [0, 0, 0, 0, 0, -0.044, 0], "Cu from the precursor alone, with no sink for its carbon": [0, 0, 0, 0, 0, 0, 0], "Cu from the precursor alone, if its residues can form solids, and its carbon graphite, with no barrier": [0, 0, 0, 0, 0, 0, 0], "atoms from Al(C2H5)3 alone, in one dose after a long exposure of the clean face": [0, 0.095, 2.9, 35, 340, 2400, 13000], "still_changing_in_the_last_cycle": "350 to 375, 425 to 475, 575 and 625 to 650 °C", "C left in broken ligands by its first dose": [12, 11, 11, 11, 10, 8.8, 5.8], "at_400_°C_where_the_cycles_give_no_growth": {"left_on_each_nm2": {"O*": 8.4, "Cu*": 6.8, "CHCC*": 1.1}, "most_limiting_step": "None was confirmed. Making C2H5* → C2H4* + H* ten times faster both ways raises the growth a few cycles later from 0.012 to 0.44, the most of 6 tried that pile up no residue, but that gain fades. Over the last 20 of 200 more cycles the mean growth is 0.043 with that haste, and 0.0086 without. No other step was followed so long."}}, "RPBE": {"outcomes": {"50 to 200 °C": "no growth of CuAl, with solid Al2O3 favoured", "225 to 275 °C": "no growth of CuAl, with solid Al2O3 favoured; the co-reactant by itself, from the clean face, goes on depositing its own metal", "300 to 475 °C": "no growth of CuAl, with solid C favoured; the co-reactant by itself, from the clean face, goes on depositing its own metal", "500 to 600 °C": "no growth of CuAl, with solid Al2O3 favoured; the co-reactant by itself, from the clean face, goes on depositing its own metal", "625 to 650 °C": "the cycles deposit an excess of the co-reactant's metal, with solid Al2O3 favoured; the co-reactant by itself, from the clean face, goes on depositing its own metal"}, "°C": [100, 150, 200, 250, 300, 350, 400], "Cu in a cycle": [0, 0, 0, 0, 0, 0, 0], "Al in a cycle": [0, 0, 0, 0, 0, 0, 0], "Cu from the precursor alone, with no sink for its carbon": [0, 0, 0, 0, 0, 0, 0], "Cu from the precursor alone, if its residues can form solids, and its carbon graphite, with no barrier": [0, 0, 0, 0, 0, 0, 0], "atoms from Al(C2H5)3 alone, in one dose after a long exposure of the clean face": [0, 0, 0.043, 0.72, 5.8, 44, 76], "still_changing_in_the_last_cycle": "500 to 525 °C", "C left in broken ligands by its first dose": [12, 8.4, 7.8, 7.6, 7.3, 6.3, 3.0], "at_400_°C_where_the_cycles_give_no_growth": {"left_on_each_nm2": {"O*": 7.0, "Cu*": 1.1, "CHCC*": 0.85, "Al*": 0.52}, "most_limiting_step": "C2H5* → C2H4* + H*, in the dose and purge of Al(C2H5)3. Its barrier on the bare face is 1.49 eV. Made ten times faster both ways, it raises the growth a few cycles later from 1.1e-06 to 1.8e-05, the most of 23 tried that pile up no residue. Over the last 20 of 200 more cycles the mean growth is 8e-06 with that haste, and 1.1e-06 without."}}, "rev-vdW-DF2, if every adsorbate crowds every other": {"50 to 175 °C": "no growth of CuAl, with solid Al2O3 favoured", "200 to 650 °C": "no growth of CuAl, with solid Al2O3 favoured; the co-reactant by itself, from the clean face, goes on depositing its own metal"}}, "one_simulated_cycle": {"about": "Cycle 100 of rev-vdW-DF2's simulation at 400 °C, on each nm². Only the largest amounts are given.", "doses": [{"dose": "Cu(acac)2", "gases_given_off_less_taken_up": {"Cu(acac)2(g)": -0.035, "H2(g)": 0.0071, "CH3CHO(g)": 0.0053}, "left_after_its_purge": {"O*": 9.6, "Cu*": 2.5, "CHCC*": 0.5, "Al(acac)*": 0.062}, "change_in_solids": {}}, {"dose": "Al(C2H5)3", "gases_given_off_less_taken_up": {"C2H4(g)": 0.1, "Al(C2H5)3(g)": -0.076, "Al(C2H5)2(acac)(g)": 0.063, "H2(g)": 0.046}, "left_after_its_purge": {"O*": 9.6, "Cu*": 2.4, "CHCC*": 0.49}, "change_in_solids": {"Cu9Al4(s)": 0.021}}], "atoms_still_piling_up_in_each_cycle": {"O": 0.0057}}, "simulated_window_up_to_400_°C": {"rev-vdW-DF2": "none", "r²SCAN+rVV10": "none", "optB88-vdW": "none", "RPBE": "none", "agreement": "No functional has one.", "rev-vdW-DF2, if every adsorbate crowds every other": "none"}}